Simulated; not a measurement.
{"formula": "MgCdSeS", "space_group": "P3m1", "property": "spin–orbit splittings at the band edges", "method": {"name": "r²SCAN with spin–orbit coupling", "program": "dft", "known_error": "In our tests on 11 semiconductors with no atom heavier than tellurium, r²SCAN's split-off energies were typically 5% under the measured ones (in Carrier and Wei, arXiv:cond-mat/0403409), while its gaps are usually too narrow, and its spin splittings have had only one test against measurement (Sakano et al., arXiv:1205.3005)."}, "notes": ["The bands, and so the gap, were made self-consistent with spin–orbit coupling, with no atom moved.", "The remaining notes are on the crystal's structure and ground state.", "The gap in r²SCAN+rVV10 is typically 20 to 30% too narrow, by our tests."], "structure": {"cell": {"a": 4.176, "c": 6.747}, "sites": [["Mg", "1a", 0, 0, 0], ["Cd", "1b", "1/3", "2/3", 0.4843], ["Se", "1b", "1/3", "2/3", 0.876], ["S", "1a", 0, 0, 0.3619]], "relaxed_in": "r²SCAN+rVV10", "starting_structure": "a calculated one from the Open Quantum Materials Database"}, "values": {"r²SCAN_gap_without_the_coupling_eV": 2.28, "r²SCAN_gap_with_the_coupling_eV": 2.22, "valence_top_at": "Γ", "conduction_bottom_at": "Γ", "valence_split_off_energy_eV": 0.18, "valence_spin_splitting_meV": 0, "valence_spin_splitting_coefficient_α_eV_Å": "under 0.05", "conduction_spin_splitting_meV": 0, "conduction_spin_splitting_coefficient_α_eV_Å": "under 0.05"}, "ground_state": {"method": "r²SCAN+rVV10", "program": "dft", "energy_above_hull_meV_per_atom": 79, "magnetic_order": "none"}, "notes_on_the_results": {"notes": ["Without the coupling, the valence edge at Γ has three levels within 54 meV. With it, the second pair of levels there lies 25 meV lower than the first, and the third 199 meV lower. That fits one threefold level which the crystal field has split, with a split-off energy of 181 meV, though the levels' orbitals weren't examined.", "Without the coupling, the conduction edge isn't a threefold level that lies clear of the other bands, so it gets no split-off energy.", "Spins at the valence edge: the band's two branches lie within 1 meV of each other. Near Γ they have no splitting that is linear in k, or one with a coefficient under 0.05 eV Å. The fit gives about 0.025, which is too small to be resolved here.", "Spins at the conduction edge: the band's two branches lie within 1 meV of each other. Near Γ they have no splitting that is linear in k, or one with a coefficient under 0.05 eV Å. The fit gives about 0.025, which is too small to be resolved here."]}, "run_times": {"this_property": ["r²SCAN single point, 2 runs (4 atoms): 6 s (144 k-points) and 7 s (450 k-points) on 4 vCPUs (AMD EPYC).", "r²SCAN single point with band energies, 2 runs (4 atoms, 144 k-points): 5 s (bands at 4 k-points) and 7 s (bands at 82 k-points) on 4 vCPUs (AMD EPYC).", "r²SCAN+SOC single point with band energies (4 atoms, 144 k-points, with a search for the band edges over many further k-points): 13 s on 16 vCPUs (AMD EPYC).", "Together these used 5.1 vCPU-minutes."]}}